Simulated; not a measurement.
{"formula": "Ca2MnPt3Si4", "space_group": "P-4m2", "property": "plasma frequency and Fermi velocity", "method": {"name": "r²SCAN", "program": "The DFT code and BoltzTraP2 26.3.1", "known_error": "In our tests on 28 metals, its plasma frequencies missed the measured ones by 13% in the median and were mostly too high, most of all in the magnets Fe and FeSn, at 1.7 and 2.6 times the measured."}, "notes": ["BoltzTraP2 interpolated the bands from 717 irreducible k-points. The sums over the Fermi surface are at 300 K, without spin–orbit coupling, averaged over magnetic domains. The plasma frequency is Drude's, unscreened. All electrons are taken to have one mean free path λ, which isn't calculated. Correlations that make electrons heavier are left out.", "These are the figures of the magnetic order that is given, and can change much with that order.", "The remaining notes are on the crystal's structure and ground state.", "r²SCAN can give a metal moments that are too large, or that the real one lacks, and can choose the wrong order."], "caution": "The crystal's structure or ground state is in some doubt; see the notes after the results.", "values": {"plasma_frequency_eV": 3.15, "rms_fermi_velocity_1e5_m_per_s": 3.86, "resistivity_times_mean_free_path_1e-16_ohm_m2": 20.8, "lowest_plasma_frequency_eV": 2.07, "highest_plasma_frequency_eV": 3.57, "resistivity_times_mean_free_path_along_best_axis_1e-16_ohm_m2": 16.7, "resistivity_times_mean_free_path_along_worst_axis_1e-16_ohm_m2": 41.1}, "structure": {"cell": {"a": 4.114, "c": 10.244}, "sites": [["Ca", "2g", 0, 0.5, 0.2511], ["Mn", "1a", 0, 0, 0], ["Pt", "1b", 0.5, 0.5, 0], ["Pt", "2g", 0, 0.5, 0.6251], ["Si", "1c", 0.5, 0.5, 0.5], ["Si", "1d", 0, 0, 0.5], ["Si", "2g", 0, 0.5, 0.863]], "relaxed_in": "r²SCAN", "starting_structure": "a calculated one from the Alexandria database"}, "ground_state": {"method": "r²SCAN", "program": "dft", "energy_above_hull_meV_per_atom": 0, "magnetic_order": "antiferromagnetic"}, "notes_on_the_results": {"notes": ["The plasma frequency is 3.57 eV in the ab plane and 2.07 along c, with a root mean square of 3.15. On their own k-mesh, these sums have 0.44 states per eV and atom at the Fermi level.", "The resistivity times λ is 16.7 × 10⁻¹⁶ Ω m² in the ab plane and 41.1 along c, with a harmonic mean of 20.8.", "The remaining notes are on the crystal's structure and ground state.", "In its magnetic order, a distortion shifts atoms by up to 0.01 Å, which is averaged out in the structure that is given."]}, "run_times": {"this_property": ["r²SCAN single point with band energies, 8 runs (20 atoms, 280 k-points, spin-polarised): from 66 s (bands at 51 k-points) to 3.4 min (bands at 320 k-points) on 16 vCPUs (AMD EPYC), summing to 19 min.", "BoltzTraP2, band interpolation and Boltzmann transport, 4 runs (20 atoms, 22 bands): from 2 s (51 irreducible k-points) to 8 s (717 irreducible k-points) on 4 vCPUs (AMD EPYC), summing to 18 s.", "Together these used 5.0 vCPU-hours."]}}